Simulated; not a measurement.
{"formula": "TlHgAsS3", "space_group": "Cmce", "property": "dielectric response", "method": {"name": "r²SCAN perturbation theory for the field, and r²SCAN+rVV10 finite displacements for the vibrations, at 0 K", "program": "dft", "known_error": "In our tests against measurements, in r²SCAN, electronic permittivities of main-group and closed-shell compounds were typically 4% too high (65 crystals), and static ones under 20 were 4% off (85, mostly measured at room temperature)."}, "notes": ["The indices and the reflectance, at normal incidence, hold well below the gap and above the vibrations, and the polarisability is by Clausius and Mossotti's relation. A single permittivity is a mean over directions, and the single index and the reflectance follow from the mean electronic permittivity. The principal indices are listed lowest first, and the birefringence is their spread.", "Tensors have x along a and y in the plane of a and b, and a Born tensor is that of the atom at its site's listed position, with a row for each direction of the field. An element's sites are numbered in the structure's order.", "The listed frequencies are harmonic, at Γ and transverse, with each degenerate set given once. Stability away from Γ wasn't calculated.", "The values leave out spin–orbit coupling.", "The remaining notes are on the crystal's structure and ground state.", "The gap in r²SCAN+rVV10 is typically 20 to 30% too narrow, by our tests."], "caution": "Some of these results are doubtful; see the notes after them.", "structure": {"cell": {"a": 8.156, "b": 9.096, "c": 16.223}, "sites": [["Tl", "8f", 0, 0.1627, 0.0498], ["Hg", "8e", 0.25, 0.3313, 0.25], ["As", "8f", 0, 0.0768, 0.3917], ["S", "8f", 0, 0.1403, 0.2591], ["S", "16g", 0.2191, 0.0774, 0.606]], "relaxed_in": "r²SCAN+rVV10", "starting_structure": "a measured one from the Crystallography Open Database"}, "values": {"static_permittivity": 18.8, "electronic_permittivity": 7.5, "ionic_permittivity": 11.3, "refractive_index": 2.74, "principal_refractive_indices": [2.704, 2.718, 2.793], "birefringence": 0.089, "reflectance_below_the_gap": 0.216, "electronic_polarisability_Å3_per_formula_unit": 24.6, "static_permittivity_tensor": [[20.3, 0, 0], [0, 22.8, 0], [0, 0, 13.2]], "electronic_permittivity_tensor": [[7.31, 0, 0], [0, 7.8, 0], [0, 0, 7.39]], "born_charges_e": [{"site": "Tl", "mean": 2.18, "tensor": [[2.16, 0, 0], [0, 2.67, -0.03], [0, 0.2, 1.71]]}, {"site": "Hg", "mean": 2.54, "tensor": [[2.6, 0, 0.48], [0, 2.61, 0], [-0.17, 0, 2.42]]}, {"site": "As", "mean": 1.84, "tensor": [[2.34, 0, 0], [0, 1.66, -1.72], [0, -0.87, 1.52]]}, {"site": "S1", "mean": -2.11, "tensor": [[-2.04, 0, 0], [0, -1.96, 1.55], [0, 0.64, -2.33]]}, {"site": "S2", "mean": -2.23, "tensor": [[-2.53, -0.27, -0.13], [-0.25, -2.48, -0.23], [-0.01, 0.25, -1.66]]}], "infrared_active_frequencies_cm-1": [26, 28, 33, 43, 45, 46, 50, 75, 75, 76, 95, 118, 124, 175, 189, 196, 201, 202, 264, 266, 272, 312, 317, 333, 372, 376], "permittivity_that_each_adds": [0.14, 0.13, 0.0, 0.37, 0.19, 0.01, 0.75, 1.81, 2.71, 0.46, 2.28, 0.0, 0.31, 0.02, 0.33, 0.0, 0.22, 0.45, 0.0, 0.13, 0.21, 0.34, 0.25, 0.01, 0.12, 0.02], "other_optical_frequencies_cm-1": [19, 22, 25, 26, 27, 27, 28, 33, 33, 41, 43, 47, 57, 59, 76, 77, 78, 83, 83, 101, 110, 113, 119, 122, 179, 190, 197, 202, 209, 227, 227, 258, 259, 261, 270, 285, 305, 308, 310, 318, 338, 377, 383], "highest_polar_longitudinal_frequency_cm-1": 383}, "ground_state": {"method": "r²SCAN+rVV10", "program": "dft", "energy_above_hull_meV_per_atom": 1, "magnetic_order": "none"}, "notes_on_the_results": {"notes": ["Of the 11.3 that the ions add to the mean permittivity, 2.71 comes from the vibration at 75 cm⁻¹ (kinetic energy 34% S, 31% Hg and 26% As), 2.28 from that at 95 cm⁻¹ (43% As, 42% S and 11% Hg) and 1.81 from that at 75 cm⁻¹ (47% As, 35% S and 13% Tl). The lowest vibration that adds 0.1 or more is at 26 cm⁻¹ (52% Hg and 43% Tl), and adds 0.14. The polar vibrations' mean frequency, weighted by what each adds and taken over inverse squares, is 72 cm⁻¹.", "The lowest optical vibration's kinetic energy is 79% Hg and 11% S, and the highest one's 74% S and 25% As.", "The lowest frequency is too near zero to tell whether the crystal would distort, since for such a vibration a real one under 20 cm⁻¹ can't be told from an imaginary one.", "The structure's symmetry forbids piezoelectricity.", "The remaining notes are on the crystal's structure and ground state.", "Learned potentials relaxed some other structures of this formula and put them higher, and DFT didn't calculate them, so one may still be lower."]}, "run_times": {"this_property": ["r²SCAN+rVV10 finite-difference Γ-point phonons with their ground state (24 atoms, 30 k-points): 6.5 min on 16 vCPUs (Intel Xeon).", "r²SCAN DFPT permittivity and Born charges with their ground state (24 atoms, 30 k-points, further k-points of its own for the field's response): 61 s on 16 vCPUs (AMD EPYC).", "Together these used 2.0 vCPU-hours."]}}